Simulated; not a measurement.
{"material": "amorphous SiO₂/largely crystalline HfO₂ with an oxide layer of 50% In and 50% Sn", "family": "dipole layers between amorphous silica and largely crystalline hafnia", "design": {"dopant": "Sn", "codopant": "In", "share": 50}, "added_cations_1e14_per_cm2": {"In": 3.63, "Sn": 3.63}, "method": "Learned potentials made this structure. NEP89 quenched the two films, and PET-MAD relaxed them, and then, with every mass set to 25 u, melted the middle of the stack at 5000 K, held it at 3200 K for 4.5 ps, cooled it to 1400 K in 9 ps and then to 100 K, and relaxed it. r²SCAN at 500 eV (PAW, Γ point, dipole correction) then relaxed it for up to 12 steps, towards 0.12 eV/Å. Atoms tagged 0 stayed where the potentials put them, and those tagged 2 moved as one body. The undoped stacks' and crystalline oxides' values were calculated beforehand in the DFT code, with the same PAW files. A threshold shift is the vacuum step of a blank, which is the same stack with a layer of HfO₂, less this stack's.", "check_against_measurements": "This method missed its check: for six elements, differences between mean shifts were 0.32 V off, where 0.25 was allowed and predicting no change gives 0.44. That supports a large change's direction, and not its size. The other quantities are unchecked. No measured shift was compared for In. No measured shift was compared for Sn.", "limits": "There is no silicon channel, gate metal or fixed charge, and the layer was put at the interface by hand. The potentials have no explicit long-range electrostatics. PET-MAD's energies favour large dipoles more than r²SCAN's do, so it probably exaggerates differences between layers. The slab's free faces can set its gap. The melt's height is fixed by an assumed volume for each oxide, which the added thickness mostly repeats.", "note": "This is one small glass. Its step scatters from glass to glass by 0.6 to 1.2 V, depending on the layer, so only the mean of many is a prediction. A state's shares are as the DFT code divides it among the atoms, and another division would give other shares.", "zero_of_the_shifts": "The blank only adds HfO₂ to HfO₂, which should shift nothing, yet its vacuum step lies 0.26 ± 0.05 V from that of the stack with no layer, for an unknown cause. So the zero of these shifts is unsure by about that much, and those from the blank were mostly more negative than the measured ones. This layer's mean shift is negative from the blank and positive from the stack with no layer, so the calculation doesn't show which way it moves a threshold.", "threshold_shift_of_all_cells_V": {"mean": -0.106, "standard_error": 0.069, "cells": 125, "mean_from_the_stack_with_no_layer": 0.149}, "r2SCAN": {"vacuum_step_hafnia_less_silica_eV": -0.618, "slab_gap_eV": 2.348, "highest_filled_state_shares": {"O": 0.95, "Si": 0.0, "Hf": 0.03, "In": 0.01, "Sn": 0.0}, "lowest_empty_state_shares": {"O": 0.6, "Si": 0.03, "Hf": 0.01, "In": 0.11, "Sn": 0.25}, "threshold_shift_V": -1.223, "largest_force_left_eV_per_angstrom": 0.957, "dopants": {"In": {"effective_coordination_number": 5.17, "oxygen_bond_angstrom": 2.141, "share_of_its_oxygens_on_Si": 0.26, "share_of_its_oxygens_on_Hf": 0.68}, "Sn": {"effective_coordination_number": 4.28, "oxygen_bond_angstrom": 1.979, "share_of_its_oxygens_on_Si": 0.47, "share_of_its_oxygens_on_Hf": 0.35}}, "Si_O_Si_bridges": 41, "oxygens_on_one_Si": 14, "O_O_bonds": 0}, "structure_from_the_learned_potentials": {"cell_angstrom": [10.5, 10.5, 29.0], "elements": "O Si O Si O O Si Si O Si O Si O O O O Si O O O O Si Si O O O Si O O O O O Si O O O O Si O O O O Si O O Si Si Si O O O Si O O Si O O O O O O Si Si O O O O O Si Si Si Si O Hf O O Hf O O O Hf Hf O O O Hf O Hf O Hf O O Hf O O O O Hf O O O O O Hf Hf O O Hf Hf O O Hf Hf O Hf O O Hf O O O O O O O O Hf O Hf O Hf O O O O O O Hf O O O Hf Hf Hf O O O O O In O O Sn Sn O Sn O O In O O Sn O O In In", "tags": "0011100001111100010101111001100101010111011010111111001101100000000000111122222221121211112122221211111121212222222221211112222111221212111121111111111111111111111111", "positions_angstrom": [[10.264, 2.8, 5.418], [2.263, 7.018, 6.963], [1.728, 5.476, 14.723], [7.072, 9.906, 11.934], [4.132, 7.067, 10.62], [3.798, 2.827, 8.208], [10.419, 5.594, 7.458], [8.931, 3.667, 5.927], [3.517, 6.931, 5.96], [6.866, 7.153, 13.02], [5.33, 1.859, 9.992], [4.087, 2.922, 9.835], [8.893, 6.198, 10.62], [4.887, 9.069, 16.218], [2.628, 7.058, 8.543], [5.298, 7.05, 7.783], [6.586, 6.3, 8.376], [0.454, 0.298, 10.798], [7.691, 7.498, 8.441], [10.244, 4.831, 12.49], [1.378, 5.684, 6.779], [9.541, 1.294, 14.13], [4.304, 2.5, 15.31], [9.332, 2.303, 9.938], [0.056, 2.093, 15.139], [4.754, 1.205, 6.266], [3.985, 2.627, 6.603], [6.101, 9.897, 10.68], [9.748, 10.192, 14.168], [5.816, 10.239, 8.237], [1.142, 0.468, 6.048], [4.997, 3.161, 14.013], [9.658, 3.0, 8.488], [4.294, 3.47, 16.608], [2.437, 2.69, 6.055], [5.181, 1.214, 15.776], [10.167, 6.987, 8.235], [8.766, 5.282, 12.051], [2.767, 2.442, 10.684], [7.431, 8.34, 12.079], [7.506, 3.908, 5.141], [1.759, 8.548, 10.525], [5.224, 0.247, 9.691], [3.308, 9.922, 7.358], [10.004, 1.887, 12.617], [5.055, 7.336, 6.196], [0.545, 9.394, 9.867], [9.03, 7.286, 9.399], [6.367, 5.796, 9.864], [8.335, 0.311, 11.451], [9.597, 8.711, 9.956], [5.125, 5.8, 10.884], [1.452, 8.335, 6.454], [1.031, 9.946, 8.455], [2.581, 7.153, 10.163], [2.572, 10.46, 13.144], [5.306, 8.948, 5.972], [4.425, 4.369, 10.517], [8.226, 6.288, 13.27], [5.923, 6.235, 5.331], [10.247, 4.506, 8.64], [1.723, 9.815, 7.033], [6.281, 4.722, 5.902], [6.855, 5.044, 7.391], [4.933, 3.802, 5.974], [8.547, 2.899, 7.31], [9.44, 5.187, 6.237], [0.447, 2.175, 7.903], [0.943, 2.064, 6.334], [4.836, 10.209, 6.931], [1.397, 1.717, 16.001], [9.572, 1.287, 11.195], [4.314, 8.03, 19.742], [7.809, 4.498, 17.703], [0.762, 6.575, 23.796], [0.757, 9.017, 23.858], [9.512, 2.629, 23.435], [2.508, 6.624, 21.837], [4.258, 6.574, 23.794], [2.509, 1.377, 21.853], [2.508, 7.87, 23.426], [4.512, 4.25, 18.335], [9.643, 0.13, 18.224], [9.508, 9.349, 22.044], [6.0, 0.184, 18.282], [6.011, 2.629, 23.435], [4.263, 0.244, 20.215], [5.842, 1.558, 19.717], [0.69, 7.974, 16.063], [0.814, 9.255, 17.908], [6.006, 6.628, 21.836], [3.975, 2.659, 19.469], [0.761, 5.212, 22.319], [2.509, 4.095, 22.038], [7.76, 9.017, 23.859], [0.76, 3.774, 23.854], [7.774, 0.571, 20.092], [9.509, 7.873, 23.428], [6.001, 5.66, 18.022], [7.846, 8.17, 19.999], [6.21, 8.155, 18.133], [9.366, 8.185, 17.962], [6.353, 3.238, 18.742], [9.526, 6.846, 19.644], [4.259, 10.464, 22.335], [0.751, 0.186, 20.241], [9.512, 6.625, 21.84], [0.565, 4.088, 18.566], [7.76, 10.465, 22.338], [6.011, 4.1, 22.04], [7.76, 1.332, 23.812], [2.51, 2.627, 23.436], [0.759, 10.464, 22.336], [9.513, 4.095, 22.036], [7.763, 5.211, 22.317], [0.763, 1.33, 23.812], [4.257, 9.015, 23.856], [9.68, 1.462, 19.732], [4.26, 1.329, 23.811], [2.548, 10.412, 18.363], [4.339, 5.449, 20.117], [9.196, 3.079, 18.606], [0.885, 2.71, 20.001], [6.01, 9.353, 22.048], [7.763, 3.774, 23.85], [6.01, 1.381, 21.853], [6.008, 7.871, 23.426], [5.745, 6.147, 12.353], [7.827, 9.543, 18.464], [7.756, 6.372, 16.328], [4.259, 5.211, 22.319], [2.508, 9.35, 22.044], [7.786, 5.568, 20.086], [9.51, 1.376, 21.854], [9.684, 5.509, 18.03], [7.758, 6.577, 23.79], [0.672, 7.876, 13.191], [2.438, 1.352, 19.754], [0.662, 5.418, 20.178], [0.796, 7.979, 19.528], [4.259, 3.772, 23.852], [5.887, 7.202, 16.31], [4.328, 9.382, 18.246], [6.107, 6.862, 19.753], [7.538, 3.786, 15.996], [1.315, 0.064, 16.158], [2.319, 5.252, 17.975], [3.674, 10.354, 9.984], [7.97, 1.545, 14.388], [9.111, 7.774, 15.852], [6.232, 10.411, 13.205], [7.71, 9.4, 16.265], [2.552, 0.638, 11.386], [2.33, 6.505, 16.299], [4.245, 6.215, 16.049], [6.264, 10.244, 15.15], [2.72, 2.091, 15.132], [2.663, 8.005, 17.644], [7.035, 3.38, 14.035], [1.384, 2.48, 17.449], [6.339, 7.791, 14.392], [1.182, 6.056, 12.908], [7.759, 4.027, 12.166], [1.849, 6.0, 11.027], [2.549, 6.806, 19.696], [1.166, 9.486, 14.309]]}, "structure_after_r2SCAN": {"cell_angstrom": [10.5, 10.5, 29.0], "elements": "O Si O Si O O Si Si O Si O Si O O O O Si O O O O Si Si O O O Si O O O O O Si O O O O Si O O O O Si O O Si Si Si O O O Si O O Si O O O O O O Si Si O O O O O Si Si Si Si O Hf O O Hf O O O Hf Hf O O O Hf O Hf O Hf O O Hf O O O O Hf O O O O O Hf Hf O O Hf Hf O O Hf Hf O Hf O O Hf O O O O O O O O Hf O Hf O Hf O O O O O O Hf O O O Hf Hf Hf O O O O O In O O Sn Sn O Sn O O In O O Sn O O In In", "tags": "0011100001111100010101111001100101010111011010111111001101100000000000111122222221121211112122221211111121212222222221211112222111221212111121111111111111111111111111", "positions_angstrom": [[10.264, 2.8, 5.418], [2.263, 7.018, 6.963], [2.465, 6.093, 14.454], [7.196, 9.909, 11.895], [4.216, 7.155, 10.535], [3.798, 2.827, 8.208], [10.419, 5.594, 7.458], [8.931, 3.667, 5.927], [3.517, 6.931, 5.96], [6.898, 7.133, 12.854], [5.359, 1.935, 9.978], [4.099, 2.972, 9.809], [9.014, 6.218, 10.553], [5.346, 9.529, 16.018], [2.628, 7.058, 8.543], [5.298, 7.05, 7.783], [6.586, 6.3, 8.376], [0.53, 0.348, 10.785], [7.691, 7.498, 8.441], [10.409, 4.999, 12.552], [1.378, 5.684, 6.779], [9.788, 1.518, 14.159], [4.548, 2.986, 14.973], [9.357, 2.294, 9.921], [0.305, 2.461, 15.018], [4.754, 1.205, 6.266], [3.985, 2.627, 6.603], [6.179, 10.039, 10.69], [10.098, 10.435, 14.301], [5.816, 10.239, 8.237], [1.142, 0.468, 6.048], [5.306, 3.52, 13.654], [9.658, 3.0, 8.488], [4.63, 4.02, 16.203], [2.437, 2.69, 6.055], [5.319, 1.68, 15.529], [10.167, 6.987, 8.235], [8.943, 5.309, 11.947], [2.782, 2.494, 10.658], [7.47, 8.311, 11.888], [7.506, 3.908, 5.141], [1.821, 8.646, 10.531], [5.286, 0.321, 9.676], [3.308, 9.922, 7.358], [10.129, 1.965, 12.58], [5.055, 7.336, 6.196], [0.565, 9.432, 9.875], [9.047, 7.327, 9.373], [6.406, 5.758, 9.848], [8.506, 0.262, 11.442], [9.63, 8.741, 9.942], [5.125, 5.826, 10.822], [1.452, 8.335, 6.454], [1.031, 9.946, 8.455], [2.649, 7.247, 10.154], [2.932, 10.37, 12.935], [5.306, 8.948, 5.972], [4.359, 4.448, 10.425], [8.212, 6.22, 13.11], [5.923, 6.235, 5.331], [10.247, 4.506, 8.64], [1.723, 9.815, 7.033], [6.281, 4.722, 5.902], [6.855, 5.044, 7.391], [4.933, 3.802, 5.974], [8.547, 2.899, 7.31], [9.44, 5.187, 6.237], [0.447, 2.175, 7.903], [0.943, 2.064, 6.334], [4.836, 10.209, 6.931], [1.761, 2.191, 15.743], [9.645, 1.333, 11.196], [4.923, 8.641, 19.558], [8.422, 5.061, 17.326], [1.367, 7.179, 23.425], [1.362, 9.62, 23.487], [10.116, 3.233, 23.064], [3.112, 7.228, 21.466], [4.862, 7.178, 23.424], [3.113, 1.98, 21.482], [3.112, 8.474, 23.056], [5.086, 4.926, 17.84], [10.163, 0.732, 17.85], [10.113, 9.953, 21.674], [6.603, 0.814, 17.836], [6.615, 3.232, 23.064], [4.88, 0.877, 19.83], [6.433, 2.178, 19.295], [1.364, 8.454, 15.923], [1.382, 9.92, 17.804], [6.61, 7.232, 21.466], [4.549, 3.292, 19.003], [1.366, 5.815, 21.948], [3.113, 4.698, 21.667], [8.364, 9.621, 23.489], [1.364, 4.377, 23.483], [8.341, 1.159, 19.723], [10.113, 8.476, 23.057], [6.725, 6.235, 17.726], [8.471, 8.752, 19.68], [6.755, 8.764, 17.932], [9.946, 8.779, 17.601], [6.911, 3.832, 18.288], [10.102, 7.425, 19.29], [4.864, 11.067, 21.965], [1.333, 0.742, 19.782], [10.116, 7.228, 21.47], [1.13, 4.67, 18.269], [8.365, 11.068, 21.967], [6.615, 4.703, 21.669], [8.365, 1.935, 23.442], [3.114, 3.23, 23.065], [1.364, 11.067, 21.965], [10.117, 4.698, 21.665], [8.367, 5.815, 21.946], [1.367, 1.933, 23.441], [4.862, 9.619, 23.485], [10.242, 2.054, 19.363], [4.865, 1.933, 23.44], [3.155, 11.047, 18.029], [4.941, 6.036, 19.703], [9.751, 3.658, 18.263], [1.445, 3.292, 19.703], [6.615, 9.957, 21.677], [8.367, 4.378, 23.479], [6.614, 1.984, 21.482], [6.613, 8.475, 23.056], [5.756, 6.106, 12.273], [8.397, 10.088, 18.137], [8.391, 6.93, 16.012], [4.863, 5.814, 21.948], [3.113, 9.953, 21.674], [8.404, 6.137, 19.759], [10.114, 1.979, 21.484], [10.282, 6.08, 17.674], [8.362, 7.18, 23.42], [0.376, 8.054, 13.493], [3.046, 2.019, 19.373], [1.234, 6.005, 19.839], [1.339, 8.558, 19.304], [4.863, 4.376, 23.481], [6.518, 7.735, 16.131], [4.884, 9.945, 18.039], [6.696, 7.426, 19.443], [8.04, 4.286, 15.651], [1.801, 0.561, 15.928], [2.829, 5.774, 17.699], [3.74, 10.394, 9.893], [8.199, 1.76, 14.445], [9.702, 8.364, 15.431], [6.519, 10.465, 13.21], [8.047, 9.72, 15.966], [2.613, 0.673, 11.262], [2.91, 7.089, 16.134], [4.822, 6.654, 16.319], [6.612, 10.855, 15.12], [2.955, 2.638, 14.726], [3.254, 8.578, 17.525], [7.324, 3.683, 13.847], [1.857, 2.982, 17.163], [6.345, 7.795, 14.164], [1.22, 6.358, 12.964], [8.072, 3.963, 11.93], [1.911, 6.194, 11.118], [3.15, 7.399, 19.384], [1.566, 9.767, 14.258]]}, "run_times": ["melt and quench of 2 cells with the learned potential PET-MAD, 64 runs (166 atoms): 2,500 to 6,075 s each on 4 vCPUs (AMD EPYC, Intel Xeon).", "r²SCAN relaxation, 127 runs (166 atoms): 131 to 1,155 s each on 16 vCPUs (AMD EPYC, Intel Xeon).", "HSE06 single point, 4 runs (166 atoms): 437 to 1,219 s each on 16 vCPUs (AMD EPYC, Intel Xeon)."]}